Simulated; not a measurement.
{"material": "amorphous Fe₆₈Co₁₉B₁₃", "nominal_atomic_percent": {"B": 13.0, "Co": 19.0, "Fe": 68.0}, "how_its_cells_were_made": "The learned potential PET-OMat-S 1.0 cooled 4 melts of about 100 atoms (starting temperature 2700 to 2800 K) at 74 to 220 K/ps, with its pressure corrected to DFT's, to 45% of their starting temperature, and then to 300 K in a few ps. VASP, in r²SCAN at one k-point, with collinear spin from a ferromagnetic start, then relaxed each glass's atoms and volume at 0 K. So fast a quench leaves more disorder than a real glass has, and the composition may really crystallise or unmix.", "cell": "Number 1 of 4. One cell's values scatter about the glass's.", "atoms_in_the_cell": {"B": 13, "Co": 19, "Fe": 68}, "structure": {"method": "A learned potential's quench, relaxed in r²SCAN by VASP.", "cubic_cell_side_angstrom": 10.304, "positions_angstrom": {"B": [[0.38, 8.49, 4.76], [1.55, 8.66, 0.24], [7.23, 6.1, 0.65], [4.71, 2.18, 4.13], [0.94, 4.09, 5.7], [3.05, 5.74, 8.19], [9.01, 2.11, 3.36], [7.22, 4.53, 1.64], [5.93, 1.43, 9.36], [9.15, 5.6, 3.73], [4.67, 7.74, 6.26], [9.38, 4.69, 8.04], [2.35, 2.08, 1.5]], "Co": [[2.84, 0.73, 3.48], [7.15, 6.41, 2.79], [2.28, 0.13, 1.16], [7.4, 5.2, 7.51], [9.71, 0.39, 6.29], [2.03, 2.31, 9.43], [10.0, 3.4, 9.58], [1.7, 1.0, 7.23], [6.58, 7.39, 6.96], [9.13, 5.4, 1.64], [0.87, 5.68, 2.99], [7.17, 0.91, 7.75], [9.83, 5.96, 9.59], [1.29, 9.31, 3.09], [8.74, 8.35, 5.37], [5.37, 0.21, 4.04], [4.35, 3.54, 5.57], [1.73, 9.85, 5.33], [7.43, 10.25, 5.24]], "Fe": [[4.9, 7.14, 2.65], [5.78, 9.62, 8.94], [8.28, 2.92, 7.63], [6.22, 8.15, 4.64], [3.69, 9.03, 10.0], [5.39, 5.28, 1.15], [2.68, 7.06, 6.44], [7.85, 4.02, 3.57], [8.49, 2.16, 5.33], [0.2, 6.39, 5.24], [9.77, 0.71, 8.55], [3.82, 8.87, 4.69], [6.84, 1.84, 3.28], [9.18, 6.79, 7.36], [9.63, 7.61, 3.16], [0.99, 5.47, 7.32], [9.53, 10.27, 3.91], [7.74, 6.27, 5.12], [3.52, 3.67, 1.04], [1.73, 4.79, 9.57], [4.54, 9.53, 2.13], [8.07, 9.68, 10.08], [6.02, 2.99, 0.66], [8.2, 9.14, 7.54], [9.2, 4.48, 5.91], [5.27, 4.15, 3.25], [3.55, 1.13, 5.63], [7.53, 7.32, 9.15], [8.58, 7.62, 0.99], [5.8, 5.67, 9.2], [2.72, 3.14, 3.49], [6.18, 0.42, 0.95], [1.65, 10.1, 9.14], [10.2, 9.43, 1.27], [3.55, 6.31, 0.08], [2.79, 7.97, 1.75], [5.97, 3.17, 8.13], [0.21, 1.43, 0.4], [0.85, 6.78, 0.96], [4.72, 5.4, 6.98], [0.63, 1.54, 2.68], [7.34, 9.11, 2.66], [4.01, 3.99, 9.1], [1.06, 3.84, 1.41], [4.29, 1.32, 7.88], [4.76, 6.18, 4.77], [6.02, 1.82, 5.85], [0.58, 8.68, 7.04], [3.06, 5.51, 2.47], [1.89, 7.4, 8.86], [5.49, 9.71, 6.51], [7.96, 1.85, 9.87], [4.03, 1.31, 10.25], [8.5, 0.75, 1.82], [0.32, 2.9, 7.37], [8.86, 3.08, 1.53], [2.6, 5.06, 4.99], [9.99, 8.37, 9.31], [4.48, 1.77, 2.18], [2.6, 3.54, 7.1], [6.62, 4.12, 5.61], [10.27, 3.78, 3.8], [0.9, 1.96, 5.07], [3.24, 9.32, 7.36], [2.16, 7.34, 4.02], [7.85, 4.42, 9.79], [4.5, 7.47, 8.36], [5.9, 7.94, 0.58]]}}, "density": {"method": "The volume that VASP's r²SCAN gave after the learned potential's quench.", "known_error": "Against 31 measured amorphous metals it was 3% high on average, and its root-mean-square error in a change was 9%.", "g_per_cm3": 7.68}}